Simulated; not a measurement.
{"series": "Trapped holes in amorphous In–Ga–Zn oxide (In:Ga:Zn = 2:1:2)", "what_changes": "the site", "about": "These values are gathered from the members' own records, and the series may have further members that aren't given here. A pair of members is compared in the methods that have both. The methods disagree on it if two put it in opposite orders, each by more than any stated margin, and it's otherwise too close to tell if one is within that margin. Signs are counted likewise. A percentage is null where the mean size is within the margin. Agreement between methods doesn't show that they're right.", "quantities": [{"quantity": "the level (+2/0) from the conduction edge, in eV", "methods_and_checks": ["Plane-wave PAW DFT in our DFT code, in periodic amorphous cells of about 72 metal atoms that a learned potential quenched and r²SCAN relaxed. r²SCAN found the structures, and the hybrids are single points there. DD-PBE0 has 1/ε∞ of exact exchange, and HISS is a double range-separated hybrid. Each site is an O that was chosen for having the largest share of its cell's highest filled level in r²SCAN. \"HSE06, relaxed\" is no single point, but has each structure converged again in HSE06. At each charge DFT relaxed starting structures about the site. Where a first round of those gave a form of the wanted sort, with an even number of electrons, a learned potential proposed more. The lowest form of that sort was taken, which needn't be the lowest in the cell. Where hops were searched, it then settled, step by step, into any lower minimum that it reaches with its charge kept, either over less than 0.2 eV or, if that minimum is no hop away, by a way no higher than its lowest hop. The film wasn't annealed about it. No atom comes or goes, and charge 0 is the perfect film. At +2 two O are bonded, as a peroxide. The first starts lay within about 3.5 Å of the chosen O, and were followed wherever they relaxed to. At +1 one hole is trapped, within 4.2 Å of the chosen O, and may lie on other atoms. A single hole counts as trapped if two atoms have at least 0.45 of its spin in r²SCAN, by Hirshfeld's moments. r²SCAN tends to spread a hole, and to distort the film too little about it. It may find none where a hybrid would, and the hybrids' single points may bind one too weakly. That, or a missed form, would make the correlation energy U too low. So a hole was also relaxed in HSE06 directly, with the metals pushed back from one O near the defect, and the spin set there. It began from r²SCAN's lowest minimum, or from the form with no hole, and r²SCAN's starts may include its result. In \"HSE06, relaxed\", levels and comparisons between sites take the lower of the two forms, unless that hole went over 4.2 Å away. Where it's over 0.1 eV the lower, those comparisons leave out the other methods' values that involve this charge, as a film's means always do. They leave out those values in every method where HSE06's hole didn't stay at the defect, and r²SCAN's lies over 0.2 eV above one that spread or went elsewhere. A formation energy has the Fermi level at the same method's conduction edge and has Kumagai and Oba's correction for a charge's images. A level (q/q′) is the Fermi level at which those charges' lowest forms tie. Unless they say otherwise, levels are counted from the same method's conduction edge in the perfect cell, with its atoms at rest, so a positive one is in the band. The valence edge is that cell's highest filled level, and a level under it means that the holes would rather be in the band. Two charges' forms may lie at different places, and what is calculated from both then includes the energy of that move. A site that has no such form, as one that traps nothing, has no value. At 30 sites of ten such defects in three compositions, r²SCAN's search was repeated with up to twice the starts and other random shakes. Of their 55 forms, 51 kept their energy within 0.05 eV. The other four differed by 0.3 to 0.5 eV (20 to 35% of r²SCAN's mean gap), two each way, so a search can miss a lower form. In cells four times as large, relaxed again in r²SCAN at the lower cutoff and with no new search, 55 formation energies moved by 0.13 eV, and 39 levels by 0.12 (root mean squares; both about 9% of that gap). Those of charged added O, of two holes and of two trapped electrons moved by up to 0.5. One lone hole spread further there. At the same structures, 16 r²SCAN levels differed in VASP by 0.04 eV, and 47 formation energies by 0.08 (root mean squares; 3 and 6% of that gap). From each method's conduction edge, 27 two-electron levels of added O, and of N, F or Cl in an O's place, lay on average 0.60 eV higher in r²SCAN than in the RPA with G₀W₀'s edge, and 0.42 higher in HSE06 (20 and 14% of G₀W₀'s gap). DD-PBE0's and HISS's differed from the RPA's by 2 and 4% of it (root mean squares). No energy or level of this defect in an amorphous film was compared with a measurement, so those and their trends with composition are unchecked. We found no sound measured energy of a peroxide of In, Ga or Zn. In crystals, the enthalpies of making Li₂O₂, SrO₂ and BaO₂ from their metals' oxides and O₂ were compared with measured ones, at 298 K and with r²SCAN's harmonic modes. HSE06's were too high by 0.29 eV for each added O (a root mean square; 49% of their size), which misses our bar of 0.2 eV, DD-PBE0's by 49%, HISS's by 41% and r²SCAN's by 27%. HSE06's changes between metals were off by 17% of the measured changes, within our bar of 50%. In crystalline β-Ga₂O₃ a spin resonance is put down to a hole that traps itself on one O, though that is disputed. r²SCAN's search found none there, which is a miss. HSE06's direct relaxation was added after that, and so doesn't count, but traps one, with its level 0.14 eV (3% of the gap) over the valence edge. HSE06's gap of amorphous InGaZnO₄ is 21% under measured ones, and DD-PBE0's and HISS's are 8 to 9% over."], "members": [{"member": "cell 1, site 130", "r²SCAN": -1.42, "HSE06": -1.61, "DD-PBE0": -1.98, "HISS": -2.11, "HSE06, relaxed": -1.61}, {"member": "cell 2, site 80", "r²SCAN": -1.26, "HSE06": -1.44, "DD-PBE0": -1.8, "HISS": -1.85, "HSE06, relaxed": -1.46}, {"member": "cell 3, site 149", "r²SCAN": -1.68, "HSE06": -1.82, "DD-PBE0": -2.19, "HISS": -2.24, "HSE06, relaxed": -1.84}, {"member": "cell 4, site 93", "r²SCAN": -1.06, "HSE06": -1.22, "DD-PBE0": -1.59, "HISS": -1.67, "HSE06, relaxed": -1.25}, {"member": "cell 5, site 100", "r²SCAN": -1.42, "HSE06": -1.63, "DD-PBE0": -2.01, "HISS": -2.13, "HSE06, relaxed": -1.66}, {"member": "cell 6, site 80", "r²SCAN": -0.9, "HSE06": -1.09, "DD-PBE0": -1.45, "HISS": -1.51, "HSE06, relaxed": -1.12}, {"member": "cell 7, site 144", "note": "Its defect led to a lower form of the cell.", "r²SCAN": -1.36, "HSE06": -1.61, "DD-PBE0": -1.99, "HISS": -2.2, "HSE06, relaxed": -1.64}], "agreement": {"margin": 0.05, "all methods": {"on_each_member's_sign": {"agree": 7, "disagree": 0}, "on_each_pair's_order": {"agree": 17, "disagree": 2, "too_close_to_tell": 2}}, "HSE06 against r²SCAN": {"on_each_member's_sign": {"agree": 7, "disagree": 0}, "on_each_pair's_order": {"agree": 18, "disagree": 0, "too_close_to_tell": 3}, "mean_difference": -0.189, "mean_absolute_difference_as_percent_of_the_mean_size": 14.5, "mean_absolute_difference_in_changes_between_members_as_percent_of_their_mean_size": 13.7}, "DD-PBE0 against r²SCAN": {"on_each_member's_sign": {"agree": 7, "disagree": 0}, "on_each_pair's_order": {"agree": 18, "disagree": 0, "too_close_to_tell": 3}, "mean_difference": -0.559, "mean_absolute_difference_as_percent_of_the_mean_size": 43.0, "mean_absolute_difference_in_changes_between_members_as_percent_of_their_mean_size": 15.5}, "HISS against r²SCAN": {"on_each_member's_sign": {"agree": 7, "disagree": 0}, "on_each_pair's_order": {"agree": 17, "disagree": 2, "too_close_to_tell": 2}, "mean_difference": -0.659, "mean_absolute_difference_as_percent_of_the_mean_size": 50.7, "mean_absolute_difference_in_changes_between_members_as_percent_of_their_mean_size": 36.0}, "HSE06, relaxed against r²SCAN": {"on_each_member's_sign": {"agree": 7, "disagree": 0}, "on_each_pair's_order": {"agree": 18, "disagree": 0, "too_close_to_tell": 3}, "mean_difference": -0.211, "mean_absolute_difference_as_percent_of_the_mean_size": 16.3, "mean_absolute_difference_in_changes_between_members_as_percent_of_their_mean_size": 15.2}}}, {"quantity": "the level (+2/+1) from the conduction edge, in eV", "methods_and_checks": ["Plane-wave PAW DFT in our DFT code, in periodic amorphous cells of about 72 metal atoms that a learned potential quenched and r²SCAN relaxed. r²SCAN found the structures, and the hybrids are single points there. DD-PBE0 has 1/ε∞ of exact exchange, and HISS is a double range-separated hybrid. Each site is an O that was chosen for having the largest share of its cell's highest filled level in r²SCAN. \"HSE06, relaxed\" is no single point, but has each structure converged again in HSE06. At each charge DFT relaxed starting structures about the site. Where a first round of those gave a form of the wanted sort, with an even number of electrons, a learned potential proposed more. The lowest form of that sort was taken, which needn't be the lowest in the cell. Where hops were searched, it then settled, step by step, into any lower minimum that it reaches with its charge kept, either over less than 0.2 eV or, if that minimum is no hop away, by a way no higher than its lowest hop. The film wasn't annealed about it. No atom comes or goes, and charge 0 is the perfect film. At +2 two O are bonded, as a peroxide. The first starts lay within about 3.5 Å of the chosen O, and were followed wherever they relaxed to. At +1 one hole is trapped, within 4.2 Å of the chosen O, and may lie on other atoms. A single hole counts as trapped if two atoms have at least 0.45 of its spin in r²SCAN, by Hirshfeld's moments. r²SCAN tends to spread a hole, and to distort the film too little about it. It may find none where a hybrid would, and the hybrids' single points may bind one too weakly. That, or a missed form, would make the correlation energy U too low. So a hole was also relaxed in HSE06 directly, with the metals pushed back from one O near the defect, and the spin set there. It began from r²SCAN's lowest minimum, or from the form with no hole, and r²SCAN's starts may include its result. In \"HSE06, relaxed\", levels and comparisons between sites take the lower of the two forms, unless that hole went over 4.2 Å away. Where it's over 0.1 eV the lower, those comparisons leave out the other methods' values that involve this charge, as a film's means always do. They leave out those values in every method where HSE06's hole didn't stay at the defect, and r²SCAN's lies over 0.2 eV above one that spread or went elsewhere. A formation energy has the Fermi level at the same method's conduction edge and has Kumagai and Oba's correction for a charge's images. A level (q/q′) is the Fermi level at which those charges' lowest forms tie. Unless they say otherwise, levels are counted from the same method's conduction edge in the perfect cell, with its atoms at rest, so a positive one is in the band. The valence edge is that cell's highest filled level, and a level under it means that the holes would rather be in the band. Two charges' forms may lie at different places, and what is calculated from both then includes the energy of that move. A site that has no such form, as one that traps nothing, has no value. At 30 sites of ten such defects in three compositions, r²SCAN's search was repeated with up to twice the starts and other random shakes. Of their 55 forms, 51 kept their energy within 0.05 eV. The other four differed by 0.3 to 0.5 eV (20 to 35% of r²SCAN's mean gap), two each way, so a search can miss a lower form. In cells four times as large, relaxed again in r²SCAN at the lower cutoff and with no new search, 55 formation energies moved by 0.13 eV, and 39 levels by 0.12 (root mean squares; both about 9% of that gap). Those of charged added O, of two holes and of two trapped electrons moved by up to 0.5. One lone hole spread further there. At the same structures, 16 r²SCAN levels differed in VASP by 0.04 eV, and 47 formation energies by 0.08 (root mean squares; 3 and 6% of that gap). From each method's conduction edge, 27 two-electron levels of added O, and of N, F or Cl in an O's place, lay on average 0.60 eV higher in r²SCAN than in the RPA with G₀W₀'s edge, and 0.42 higher in HSE06 (20 and 14% of G₀W₀'s gap). DD-PBE0's and HISS's differed from the RPA's by 2 and 4% of it (root mean squares). No energy or level of this defect in an amorphous film was compared with a measurement, so those and their trends with composition are unchecked. We found no sound measured energy of a peroxide of In, Ga or Zn. In crystals, the enthalpies of making Li₂O₂, SrO₂ and BaO₂ from their metals' oxides and O₂ were compared with measured ones, at 298 K and with r²SCAN's harmonic modes. HSE06's were too high by 0.29 eV for each added O (a root mean square; 49% of their size), which misses our bar of 0.2 eV, DD-PBE0's by 49%, HISS's by 41% and r²SCAN's by 27%. HSE06's changes between metals were off by 17% of the measured changes, within our bar of 50%. In crystalline β-Ga₂O₃ a spin resonance is put down to a hole that traps itself on one O, though that is disputed. r²SCAN's search found none there, which is a miss. HSE06's direct relaxation was added after that, and so doesn't count, but traps one, with its level 0.14 eV (3% of the gap) over the valence edge. HSE06's gap of amorphous InGaZnO₄ is 21% under measured ones, and DD-PBE0's and HISS's are 8 to 9% over."], "members": [{"member": "cell 1, site 130", "r²SCAN": -1.48, "HSE06": -1.32, "DD-PBE0": -1.67, "HISS": -1.63, "HSE06, relaxed": -1.37}, {"member": "cell 2, site 80", "r²SCAN": -1.3, "HSE06": -1.01, "DD-PBE0": -1.34, "HISS": -1.25, "HSE06, relaxed": -1.16}, {"member": "cell 3, site 149", "note": "Its charges' forms lie 2.5 Å apart.", "HSE06, relaxed": -1.64}, {"member": "cell 4, site 93", "note": "Its charges' forms lie 5.3 Å apart.", "HSE06, relaxed": -0.65}, {"member": "cell 5, site 100", "note": "Its charges' forms lie 2.6 Å apart.", "r²SCAN": -1.51, "HSE06": -1.39, "DD-PBE0": -1.74, "HISS": -1.79, "HSE06, relaxed": -1.51}, {"member": "cell 6, site 80", "note": "Its charges' forms lie 2.7 Å apart.", "r²SCAN": -0.62, "HSE06": -0.65, "DD-PBE0": -1.02, "HISS": -1.12, "HSE06, relaxed": -0.72}, {"member": "cell 7, site 144", "note": "Its defect led to a lower form of the cell. Its charges' forms lie 4.4 Å apart.", "r²SCAN": -1.34, "HSE06": -1.28, "DD-PBE0": -1.66, "HISS": -1.95, "HSE06, relaxed": -1.42}], "agreement": {"margin": 0.05, "all methods": {"on_each_member's_sign": {"agree": 5, "disagree": 0}, "on_each_pair's_order": {"agree": 6, "disagree": 2, "too_close_to_tell": 2}}, "r²SCAN against HSE06, relaxed": {"on_each_member's_sign": {"agree": 5, "disagree": 0}, "on_each_pair's_order": {"agree": 7, "disagree": 0, "too_close_to_tell": 3}, "mean_difference": -0.014, "mean_absolute_difference_as_percent_of_the_mean_size": 7.0, "mean_absolute_difference_in_changes_between_members_as_percent_of_their_mean_size": 36.4}, "HSE06 against HSE06, relaxed": {"on_each_member's_sign": {"agree": 5, "disagree": 0}, "on_each_pair's_order": {"agree": 9, "disagree": 0, "too_close_to_tell": 1}, "mean_difference": 0.106, "mean_absolute_difference_as_percent_of_the_mean_size": 8.6, "mean_absolute_difference_in_changes_between_members_as_percent_of_their_mean_size": 14.7}, "DD-PBE0 against HSE06, relaxed": {"on_each_member's_sign": {"agree": 5, "disagree": 0}, "on_each_pair's_order": {"agree": 9, "disagree": 0, "too_close_to_tell": 1}, "mean_difference": -0.25, "mean_absolute_difference_as_percent_of_the_mean_size": 20.2, "mean_absolute_difference_in_changes_between_members_as_percent_of_their_mean_size": 16.8}, "HISS against HSE06, relaxed": {"on_each_member's_sign": {"agree": 5, "disagree": 0}, "on_each_pair's_order": {"agree": 8, "disagree": 1, "too_close_to_tell": 1}, "mean_difference": -0.312, "mean_absolute_difference_as_percent_of_the_mean_size": 25.2, "mean_absolute_difference_in_changes_between_members_as_percent_of_their_mean_size": 55.4}}}, {"quantity": "the level (+1/0) from the conduction edge, in eV", "methods_and_checks": ["Plane-wave PAW DFT in our DFT code, in periodic amorphous cells of about 72 metal atoms that a learned potential quenched and r²SCAN relaxed. r²SCAN found the structures, and the hybrids are single points there. DD-PBE0 has 1/ε∞ of exact exchange, and HISS is a double range-separated hybrid. Each site is an O that was chosen for having the largest share of its cell's highest filled level in r²SCAN. \"HSE06, relaxed\" is no single point, but has each structure converged again in HSE06. At each charge DFT relaxed starting structures about the site. Where a first round of those gave a form of the wanted sort, with an even number of electrons, a learned potential proposed more. The lowest form of that sort was taken, which needn't be the lowest in the cell. Where hops were searched, it then settled, step by step, into any lower minimum that it reaches with its charge kept, either over less than 0.2 eV or, if that minimum is no hop away, by a way no higher than its lowest hop. The film wasn't annealed about it. No atom comes or goes, and charge 0 is the perfect film. At +2 two O are bonded, as a peroxide. The first starts lay within about 3.5 Å of the chosen O, and were followed wherever they relaxed to. At +1 one hole is trapped, within 4.2 Å of the chosen O, and may lie on other atoms. A single hole counts as trapped if two atoms have at least 0.45 of its spin in r²SCAN, by Hirshfeld's moments. r²SCAN tends to spread a hole, and to distort the film too little about it. It may find none where a hybrid would, and the hybrids' single points may bind one too weakly. That, or a missed form, would make the correlation energy U too low. So a hole was also relaxed in HSE06 directly, with the metals pushed back from one O near the defect, and the spin set there. It began from r²SCAN's lowest minimum, or from the form with no hole, and r²SCAN's starts may include its result. In \"HSE06, relaxed\", levels and comparisons between sites take the lower of the two forms, unless that hole went over 4.2 Å away. Where it's over 0.1 eV the lower, those comparisons leave out the other methods' values that involve this charge, as a film's means always do. They leave out those values in every method where HSE06's hole didn't stay at the defect, and r²SCAN's lies over 0.2 eV above one that spread or went elsewhere. A formation energy has the Fermi level at the same method's conduction edge and has Kumagai and Oba's correction for a charge's images. A level (q/q′) is the Fermi level at which those charges' lowest forms tie. Unless they say otherwise, levels are counted from the same method's conduction edge in the perfect cell, with its atoms at rest, so a positive one is in the band. The valence edge is that cell's highest filled level, and a level under it means that the holes would rather be in the band. Two charges' forms may lie at different places, and what is calculated from both then includes the energy of that move. A site that has no such form, as one that traps nothing, has no value. At 30 sites of ten such defects in three compositions, r²SCAN's search was repeated with up to twice the starts and other random shakes. Of their 55 forms, 51 kept their energy within 0.05 eV. The other four differed by 0.3 to 0.5 eV (20 to 35% of r²SCAN's mean gap), two each way, so a search can miss a lower form. In cells four times as large, relaxed again in r²SCAN at the lower cutoff and with no new search, 55 formation energies moved by 0.13 eV, and 39 levels by 0.12 (root mean squares; both about 9% of that gap). Those of charged added O, of two holes and of two trapped electrons moved by up to 0.5. One lone hole spread further there. At the same structures, 16 r²SCAN levels differed in VASP by 0.04 eV, and 47 formation energies by 0.08 (root mean squares; 3 and 6% of that gap). From each method's conduction edge, 27 two-electron levels of added O, and of N, F or Cl in an O's place, lay on average 0.60 eV higher in r²SCAN than in the RPA with G₀W₀'s edge, and 0.42 higher in HSE06 (20 and 14% of G₀W₀'s gap). DD-PBE0's and HISS's differed from the RPA's by 2 and 4% of it (root mean squares). No energy or level of this defect in an amorphous film was compared with a measurement, so those and their trends with composition are unchecked. We found no sound measured energy of a peroxide of In, Ga or Zn. In crystals, the enthalpies of making Li₂O₂, SrO₂ and BaO₂ from their metals' oxides and O₂ were compared with measured ones, at 298 K and with r²SCAN's harmonic modes. HSE06's were too high by 0.29 eV for each added O (a root mean square; 49% of their size), which misses our bar of 0.2 eV, DD-PBE0's by 49%, HISS's by 41% and r²SCAN's by 27%. HSE06's changes between metals were off by 17% of the measured changes, within our bar of 50%. In crystalline β-Ga₂O₃ a spin resonance is put down to a hole that traps itself on one O, though that is disputed. r²SCAN's search found none there, which is a miss. HSE06's direct relaxation was added after that, and so doesn't count, but traps one, with its level 0.14 eV (3% of the gap) over the valence edge. HSE06's gap of amorphous InGaZnO₄ is 21% under measured ones, and DD-PBE0's and HISS's are 8 to 9% over."], "members": [{"member": "cell 1, site 130", "r²SCAN": -1.36, "HSE06": -1.9, "DD-PBE0": -2.3, "HISS": -2.6, "HSE06, relaxed": -1.86}, {"member": "cell 2, site 80", "r²SCAN": -1.21, "HSE06": -1.87, "DD-PBE0": -2.26, "HISS": -2.45, "HSE06, relaxed": -1.77}, {"member": "cell 3, site 149", "HSE06, relaxed": -2.04}, {"member": "cell 4, site 93", "HSE06, relaxed": -1.86}, {"member": "cell 5, site 100", "r²SCAN": -1.32, "HSE06": -1.87, "DD-PBE0": -2.27, "HISS": -2.47, "HSE06, relaxed": -1.81}, {"member": "cell 6, site 80", "r²SCAN": -1.18, "HSE06": -1.53, "DD-PBE0": -1.89, "HISS": -1.91, "HSE06, relaxed": -1.53}, {"member": "cell 7, site 144", "note": "Its defect led to a lower form of the cell.", "r²SCAN": -1.39, "HSE06": -1.93, "DD-PBE0": -2.32, "HISS": -2.45, "HSE06, relaxed": -1.86}], "agreement": {"margin": 0.05, "all methods": {"on_each_member's_sign": {"agree": 5, "disagree": 0}, "on_each_pair's_order": {"agree": 3, "disagree": 0, "too_close_to_tell": 7}}, "r²SCAN against HSE06, relaxed": {"on_each_member's_sign": {"agree": 5, "disagree": 0}, "on_each_pair's_order": {"agree": 5, "disagree": 0, "too_close_to_tell": 5}, "mean_difference": 0.474, "mean_absolute_difference_as_percent_of_the_mean_size": 26.8, "mean_absolute_difference_in_changes_between_members_as_percent_of_their_mean_size": 60.0}, "HSE06 against HSE06, relaxed": {"on_each_member's_sign": {"agree": 5, "disagree": 0}, "on_each_pair's_order": {"agree": 5, "disagree": 0, "too_close_to_tell": 5}, "mean_difference": -0.054, "mean_absolute_difference_as_percent_of_the_mean_size": 3.1, "mean_absolute_difference_in_changes_between_members_as_percent_of_their_mean_size": 30.7}, "DD-PBE0 against HSE06, relaxed": {"on_each_member's_sign": {"agree": 5, "disagree": 0}, "on_each_pair's_order": {"agree": 5, "disagree": 0, "too_close_to_tell": 5}, "mean_difference": -0.442, "mean_absolute_difference_as_percent_of_the_mean_size": 25.0, "mean_absolute_difference_in_changes_between_members_as_percent_of_their_mean_size": 37.3}, "HISS against HSE06, relaxed": {"on_each_member's_sign": {"agree": 5, "disagree": 0}, "on_each_pair's_order": {"agree": 5, "disagree": 0, "too_close_to_tell": 5}, "mean_difference": -0.61, "mean_absolute_difference_as_percent_of_the_mean_size": 34.5, "mean_absolute_difference_in_changes_between_members_as_percent_of_their_mean_size": 108.0}}}, {"quantity": "the level (+2/0) over the valence edge, in eV", "methods_and_checks": ["Plane-wave PAW DFT in our DFT code, in periodic amorphous cells of about 72 metal atoms that a learned potential quenched and r²SCAN relaxed. r²SCAN found the structures, and the hybrids are single points there. DD-PBE0 has 1/ε∞ of exact exchange, and HISS is a double range-separated hybrid. Each site is an O that was chosen for having the largest share of its cell's highest filled level in r²SCAN. \"HSE06, relaxed\" is no single point, but has each structure converged again in HSE06. At each charge DFT relaxed starting structures about the site. Where a first round of those gave a form of the wanted sort, with an even number of electrons, a learned potential proposed more. The lowest form of that sort was taken, which needn't be the lowest in the cell. Where hops were searched, it then settled, step by step, into any lower minimum that it reaches with its charge kept, either over less than 0.2 eV or, if that minimum is no hop away, by a way no higher than its lowest hop. The film wasn't annealed about it. No atom comes or goes, and charge 0 is the perfect film. At +2 two O are bonded, as a peroxide. The first starts lay within about 3.5 Å of the chosen O, and were followed wherever they relaxed to. At +1 one hole is trapped, within 4.2 Å of the chosen O, and may lie on other atoms. A single hole counts as trapped if two atoms have at least 0.45 of its spin in r²SCAN, by Hirshfeld's moments. r²SCAN tends to spread a hole, and to distort the film too little about it. It may find none where a hybrid would, and the hybrids' single points may bind one too weakly. That, or a missed form, would make the correlation energy U too low. So a hole was also relaxed in HSE06 directly, with the metals pushed back from one O near the defect, and the spin set there. It began from r²SCAN's lowest minimum, or from the form with no hole, and r²SCAN's starts may include its result. In \"HSE06, relaxed\", levels and comparisons between sites take the lower of the two forms, unless that hole went over 4.2 Å away. Where it's over 0.1 eV the lower, those comparisons leave out the other methods' values that involve this charge, as a film's means always do. They leave out those values in every method where HSE06's hole didn't stay at the defect, and r²SCAN's lies over 0.2 eV above one that spread or went elsewhere. A formation energy has the Fermi level at the same method's conduction edge and has Kumagai and Oba's correction for a charge's images. A level (q/q′) is the Fermi level at which those charges' lowest forms tie. Unless they say otherwise, levels are counted from the same method's conduction edge in the perfect cell, with its atoms at rest, so a positive one is in the band. The valence edge is that cell's highest filled level, and a level under it means that the holes would rather be in the band. Two charges' forms may lie at different places, and what is calculated from both then includes the energy of that move. A site that has no such form, as one that traps nothing, has no value. At 30 sites of ten such defects in three compositions, r²SCAN's search was repeated with up to twice the starts and other random shakes. Of their 55 forms, 51 kept their energy within 0.05 eV. The other four differed by 0.3 to 0.5 eV (20 to 35% of r²SCAN's mean gap), two each way, so a search can miss a lower form. In cells four times as large, relaxed again in r²SCAN at the lower cutoff and with no new search, 55 formation energies moved by 0.13 eV, and 39 levels by 0.12 (root mean squares; both about 9% of that gap). Those of charged added O, of two holes and of two trapped electrons moved by up to 0.5. One lone hole spread further there. At the same structures, 16 r²SCAN levels differed in VASP by 0.04 eV, and 47 formation energies by 0.08 (root mean squares; 3 and 6% of that gap). From each method's conduction edge, 27 two-electron levels of added O, and of N, F or Cl in an O's place, lay on average 0.60 eV higher in r²SCAN than in the RPA with G₀W₀'s edge, and 0.42 higher in HSE06 (20 and 14% of G₀W₀'s gap). DD-PBE0's and HISS's differed from the RPA's by 2 and 4% of it (root mean squares). No energy or level of this defect in an amorphous film was compared with a measurement, so those and their trends with composition are unchecked. We found no sound measured energy of a peroxide of In, Ga or Zn. In crystals, the enthalpies of making Li₂O₂, SrO₂ and BaO₂ from their metals' oxides and O₂ were compared with measured ones, at 298 K and with r²SCAN's harmonic modes. HSE06's were too high by 0.29 eV for each added O (a root mean square; 49% of their size), which misses our bar of 0.2 eV, DD-PBE0's by 49%, HISS's by 41% and r²SCAN's by 27%. HSE06's changes between metals were off by 17% of the measured changes, within our bar of 50%. In crystalline β-Ga₂O₃ a spin resonance is put down to a hole that traps itself on one O, though that is disputed. r²SCAN's search found none there, which is a miss. HSE06's direct relaxation was added after that, and so doesn't count, but traps one, with its level 0.14 eV (3% of the gap) over the valence edge. HSE06's gap of amorphous InGaZnO₄ is 21% under measured ones, and DD-PBE0's and HISS's are 8 to 9% over."], "members": [{"member": "cell 1, site 130", "r²SCAN": -0.14, "HSE06": 0.79, "DD-PBE0": 1.25, "HISS": 1.18, "HSE06, relaxed": 0.84}, {"member": "cell 2, site 80", "r²SCAN": -0.1, "HSE06": 0.81, "DD-PBE0": 1.29, "HISS": 1.3, "HSE06, relaxed": 0.87}, {"member": "cell 3, site 149", "r²SCAN": -0.47, "HSE06": 0.49, "DD-PBE0": 0.97, "HISS": 0.99, "HSE06, relaxed": 0.52}, {"member": "cell 4, site 93", "r²SCAN": 0.2, "HSE06": 1.15, "DD-PBE0": 1.63, "HISS": 1.63, "HSE06, relaxed": 1.17}, {"member": "cell 5, site 100", "r²SCAN": -0.26, "HSE06": 0.63, "DD-PBE0": 1.09, "HISS": 1.04, "HSE06, relaxed": 0.64}, {"member": "cell 6, site 80", "r²SCAN": 0.4, "HSE06": 1.29, "DD-PBE0": 1.77, "HISS": 1.81, "HSE06, relaxed": 1.32}, {"member": "cell 7, site 144", "note": "Its defect led to a lower form of the cell.", "r²SCAN": -0.09, "HSE06": 0.78, "DD-PBE0": 1.24, "HISS": 1.12, "HSE06, relaxed": 0.82}], "agreement": {"margin": 0.05, "all methods": {"on_each_member's_sign": {"agree": 2, "disagree": 5}, "on_each_pair's_order": {"agree": 17, "disagree": 0, "too_close_to_tell": 4}}, "HSE06 against r²SCAN": {"on_each_member's_sign": {"agree": 2, "disagree": 5}, "on_each_pair's_order": {"agree": 18, "disagree": 0, "too_close_to_tell": 3}, "mean_difference": 0.914, "mean_absolute_difference_as_percent_of_the_mean_size": 385.5, "mean_absolute_difference_in_changes_between_members_as_percent_of_their_mean_size": 12.0}, "DD-PBE0 against r²SCAN": {"on_each_member's_sign": {"agree": 2, "disagree": 5}, "on_each_pair's_order": {"agree": 18, "disagree": 0, "too_close_to_tell": 3}, "mean_difference": 1.39, "mean_absolute_difference_as_percent_of_the_mean_size": 584.3, "mean_absolute_difference_in_changes_between_members_as_percent_of_their_mean_size": 14.2}, "HISS against r²SCAN": {"on_each_member's_sign": {"agree": 2, "disagree": 5}, "on_each_pair's_order": {"agree": 17, "disagree": 0, "too_close_to_tell": 4}, "mean_difference": 1.36, "mean_absolute_difference_as_percent_of_the_mean_size": 574.1, "mean_absolute_difference_in_changes_between_members_as_percent_of_their_mean_size": 30.7}, "HSE06, relaxed against r²SCAN": {"on_each_member's_sign": {"agree": 2, "disagree": 5}, "on_each_pair's_order": {"agree": 18, "disagree": 0, "too_close_to_tell": 3}, "mean_difference": 0.949, "mean_absolute_difference_as_percent_of_the_mean_size": 400.0, "mean_absolute_difference_in_changes_between_members_as_percent_of_their_mean_size": 12.8}}}, {"quantity": "the level (+2/+1) over the valence edge, in eV", "methods_and_checks": ["Plane-wave PAW DFT in our DFT code, in periodic amorphous cells of about 72 metal atoms that a learned potential quenched and r²SCAN relaxed. r²SCAN found the structures, and the hybrids are single points there. DD-PBE0 has 1/ε∞ of exact exchange, and HISS is a double range-separated hybrid. Each site is an O that was chosen for having the largest share of its cell's highest filled level in r²SCAN. \"HSE06, relaxed\" is no single point, but has each structure converged again in HSE06. At each charge DFT relaxed starting structures about the site. Where a first round of those gave a form of the wanted sort, with an even number of electrons, a learned potential proposed more. The lowest form of that sort was taken, which needn't be the lowest in the cell. Where hops were searched, it then settled, step by step, into any lower minimum that it reaches with its charge kept, either over less than 0.2 eV or, if that minimum is no hop away, by a way no higher than its lowest hop. The film wasn't annealed about it. No atom comes or goes, and charge 0 is the perfect film. At +2 two O are bonded, as a peroxide. The first starts lay within about 3.5 Å of the chosen O, and were followed wherever they relaxed to. At +1 one hole is trapped, within 4.2 Å of the chosen O, and may lie on other atoms. A single hole counts as trapped if two atoms have at least 0.45 of its spin in r²SCAN, by Hirshfeld's moments. r²SCAN tends to spread a hole, and to distort the film too little about it. It may find none where a hybrid would, and the hybrids' single points may bind one too weakly. That, or a missed form, would make the correlation energy U too low. So a hole was also relaxed in HSE06 directly, with the metals pushed back from one O near the defect, and the spin set there. It began from r²SCAN's lowest minimum, or from the form with no hole, and r²SCAN's starts may include its result. In \"HSE06, relaxed\", levels and comparisons between sites take the lower of the two forms, unless that hole went over 4.2 Å away. Where it's over 0.1 eV the lower, those comparisons leave out the other methods' values that involve this charge, as a film's means always do. They leave out those values in every method where HSE06's hole didn't stay at the defect, and r²SCAN's lies over 0.2 eV above one that spread or went elsewhere. A formation energy has the Fermi level at the same method's conduction edge and has Kumagai and Oba's correction for a charge's images. A level (q/q′) is the Fermi level at which those charges' lowest forms tie. Unless they say otherwise, levels are counted from the same method's conduction edge in the perfect cell, with its atoms at rest, so a positive one is in the band. The valence edge is that cell's highest filled level, and a level under it means that the holes would rather be in the band. Two charges' forms may lie at different places, and what is calculated from both then includes the energy of that move. A site that has no such form, as one that traps nothing, has no value. At 30 sites of ten such defects in three compositions, r²SCAN's search was repeated with up to twice the starts and other random shakes. Of their 55 forms, 51 kept their energy within 0.05 eV. The other four differed by 0.3 to 0.5 eV (20 to 35% of r²SCAN's mean gap), two each way, so a search can miss a lower form. In cells four times as large, relaxed again in r²SCAN at the lower cutoff and with no new search, 55 formation energies moved by 0.13 eV, and 39 levels by 0.12 (root mean squares; both about 9% of that gap). Those of charged added O, of two holes and of two trapped electrons moved by up to 0.5. One lone hole spread further there. At the same structures, 16 r²SCAN levels differed in VASP by 0.04 eV, and 47 formation energies by 0.08 (root mean squares; 3 and 6% of that gap). From each method's conduction edge, 27 two-electron levels of added O, and of N, F or Cl in an O's place, lay on average 0.60 eV higher in r²SCAN than in the RPA with G₀W₀'s edge, and 0.42 higher in HSE06 (20 and 14% of G₀W₀'s gap). DD-PBE0's and HISS's differed from the RPA's by 2 and 4% of it (root mean squares). No energy or level of this defect in an amorphous film was compared with a measurement, so those and their trends with composition are unchecked. We found no sound measured energy of a peroxide of In, Ga or Zn. In crystals, the enthalpies of making Li₂O₂, SrO₂ and BaO₂ from their metals' oxides and O₂ were compared with measured ones, at 298 K and with r²SCAN's harmonic modes. HSE06's were too high by 0.29 eV for each added O (a root mean square; 49% of their size), which misses our bar of 0.2 eV, DD-PBE0's by 49%, HISS's by 41% and r²SCAN's by 27%. HSE06's changes between metals were off by 17% of the measured changes, within our bar of 50%. In crystalline β-Ga₂O₃ a spin resonance is put down to a hole that traps itself on one O, though that is disputed. r²SCAN's search found none there, which is a miss. HSE06's direct relaxation was added after that, and so doesn't count, but traps one, with its level 0.14 eV (3% of the gap) over the valence edge. HSE06's gap of amorphous InGaZnO₄ is 21% under measured ones, and DD-PBE0's and HISS's are 8 to 9% over."], "members": [{"member": "cell 1, site 130", "r²SCAN": -0.2, "HSE06": 1.07, "DD-PBE0": 1.57, "HISS": 1.67, "HSE06, relaxed": 1.08}, {"member": "cell 2, site 80", "r²SCAN": -0.15, "HSE06": 1.24, "DD-PBE0": 1.75, "HISS": 1.89, "HSE06, relaxed": 1.18}, {"member": "cell 3, site 149", "note": "Its charges' forms lie 2.5 Å apart.", "HSE06, relaxed": 0.72}, {"member": "cell 4, site 93", "note": "Its charges' forms lie 5.3 Å apart.", "HSE06, relaxed": 1.78}, {"member": "cell 5, site 100", "note": "Its charges' forms lie 2.6 Å apart.", "r²SCAN": -0.35, "HSE06": 0.87, "DD-PBE0": 1.36, "HISS": 1.38, "HSE06, relaxed": 0.79}, {"member": "cell 6, site 80", "note": "Its charges' forms lie 2.7 Å apart.", "r²SCAN": 0.68, "HSE06": 1.73, "DD-PBE0": 2.2, "HISS": 2.21, "HSE06, relaxed": 1.73}, {"member": "cell 7, site 144", "note": "Its defect led to a lower form of the cell. Its charges' forms lie 4.4 Å apart.", "r²SCAN": -0.06, "HSE06": 1.1, "DD-PBE0": 1.56, "HISS": 1.37, "HSE06, relaxed": 1.04}], "agreement": {"margin": 0.05, "all methods": {"on_each_member's_sign": {"agree": 1, "disagree": 4}, "on_each_pair's_order": {"agree": 6, "disagree": 2, "too_close_to_tell": 2}}, "r²SCAN against HSE06, relaxed": {"on_each_member's_sign": {"agree": 1, "disagree": 4}, "on_each_pair's_order": {"agree": 7, "disagree": 1, "too_close_to_tell": 2}, "mean_difference": -1.18, "mean_absolute_difference_as_percent_of_the_mean_size": 101.4, "mean_absolute_difference_in_changes_between_members_as_percent_of_their_mean_size": 36.6}, "HSE06 against HSE06, relaxed": {"on_each_member's_sign": {"agree": 5, "disagree": 0}, "on_each_pair's_order": {"agree": 9, "disagree": 0, "too_close_to_tell": 1}, "mean_difference": 0.038, "mean_absolute_difference_as_percent_of_the_mean_size": 3.6, "mean_absolute_difference_in_changes_between_members_as_percent_of_their_mean_size": 11.9}, "DD-PBE0 against HSE06, relaxed": {"on_each_member's_sign": {"agree": 5, "disagree": 0}, "on_each_pair's_order": {"agree": 9, "disagree": 0, "too_close_to_tell": 1}, "mean_difference": 0.524, "mean_absolute_difference_as_percent_of_the_mean_size": 45.0, "mean_absolute_difference_in_changes_between_members_as_percent_of_their_mean_size": 13.9}, "HISS against HSE06, relaxed": {"on_each_member's_sign": {"agree": 5, "disagree": 0}, "on_each_pair's_order": {"agree": 8, "disagree": 0, "too_close_to_tell": 2}, "mean_difference": 0.54, "mean_absolute_difference_as_percent_of_the_mean_size": 46.4, "mean_absolute_difference_in_changes_between_members_as_percent_of_their_mean_size": 43.1}}}, {"quantity": "the level (+1/0) over the valence edge, in eV", "methods_and_checks": ["Plane-wave PAW DFT in our DFT code, in periodic amorphous cells of about 72 metal atoms that a learned potential quenched and r²SCAN relaxed. r²SCAN found the structures, and the hybrids are single points there. DD-PBE0 has 1/ε∞ of exact exchange, and HISS is a double range-separated hybrid. Each site is an O that was chosen for having the largest share of its cell's highest filled level in r²SCAN. \"HSE06, relaxed\" is no single point, but has each structure converged again in HSE06. At each charge DFT relaxed starting structures about the site. Where a first round of those gave a form of the wanted sort, with an even number of electrons, a learned potential proposed more. The lowest form of that sort was taken, which needn't be the lowest in the cell. Where hops were searched, it then settled, step by step, into any lower minimum that it reaches with its charge kept, either over less than 0.2 eV or, if that minimum is no hop away, by a way no higher than its lowest hop. The film wasn't annealed about it. No atom comes or goes, and charge 0 is the perfect film. At +2 two O are bonded, as a peroxide. The first starts lay within about 3.5 Å of the chosen O, and were followed wherever they relaxed to. At +1 one hole is trapped, within 4.2 Å of the chosen O, and may lie on other atoms. A single hole counts as trapped if two atoms have at least 0.45 of its spin in r²SCAN, by Hirshfeld's moments. r²SCAN tends to spread a hole, and to distort the film too little about it. It may find none where a hybrid would, and the hybrids' single points may bind one too weakly. That, or a missed form, would make the correlation energy U too low. So a hole was also relaxed in HSE06 directly, with the metals pushed back from one O near the defect, and the spin set there. It began from r²SCAN's lowest minimum, or from the form with no hole, and r²SCAN's starts may include its result. In \"HSE06, relaxed\", levels and comparisons between sites take the lower of the two forms, unless that hole went over 4.2 Å away. Where it's over 0.1 eV the lower, those comparisons leave out the other methods' values that involve this charge, as a film's means always do. They leave out those values in every method where HSE06's hole didn't stay at the defect, and r²SCAN's lies over 0.2 eV above one that spread or went elsewhere. A formation energy has the Fermi level at the same method's conduction edge and has Kumagai and Oba's correction for a charge's images. A level (q/q′) is the Fermi level at which those charges' lowest forms tie. Unless they say otherwise, levels are counted from the same method's conduction edge in the perfect cell, with its atoms at rest, so a positive one is in the band. The valence edge is that cell's highest filled level, and a level under it means that the holes would rather be in the band. Two charges' forms may lie at different places, and what is calculated from both then includes the energy of that move. A site that has no such form, as one that traps nothing, has no value. At 30 sites of ten such defects in three compositions, r²SCAN's search was repeated with up to twice the starts and other random shakes. Of their 55 forms, 51 kept their energy within 0.05 eV. The other four differed by 0.3 to 0.5 eV (20 to 35% of r²SCAN's mean gap), two each way, so a search can miss a lower form. In cells four times as large, relaxed again in r²SCAN at the lower cutoff and with no new search, 55 formation energies moved by 0.13 eV, and 39 levels by 0.12 (root mean squares; both about 9% of that gap). Those of charged added O, of two holes and of two trapped electrons moved by up to 0.5. One lone hole spread further there. At the same structures, 16 r²SCAN levels differed in VASP by 0.04 eV, and 47 formation energies by 0.08 (root mean squares; 3 and 6% of that gap). From each method's conduction edge, 27 two-electron levels of added O, and of N, F or Cl in an O's place, lay on average 0.60 eV higher in r²SCAN than in the RPA with G₀W₀'s edge, and 0.42 higher in HSE06 (20 and 14% of G₀W₀'s gap). DD-PBE0's and HISS's differed from the RPA's by 2 and 4% of it (root mean squares). No energy or level of this defect in an amorphous film was compared with a measurement, so those and their trends with composition are unchecked. We found no sound measured energy of a peroxide of In, Ga or Zn. In crystals, the enthalpies of making Li₂O₂, SrO₂ and BaO₂ from their metals' oxides and O₂ were compared with measured ones, at 298 K and with r²SCAN's harmonic modes. HSE06's were too high by 0.29 eV for each added O (a root mean square; 49% of their size), which misses our bar of 0.2 eV, DD-PBE0's by 49%, HISS's by 41% and r²SCAN's by 27%. HSE06's changes between metals were off by 17% of the measured changes, within our bar of 50%. In crystalline β-Ga₂O₃ a spin resonance is put down to a hole that traps itself on one O, though that is disputed. r²SCAN's search found none there, which is a miss. HSE06's direct relaxation was added after that, and so doesn't count, but traps one, with its level 0.14 eV (3% of the gap) over the valence edge. HSE06's gap of amorphous InGaZnO₄ is 21% under measured ones, and DD-PBE0's and HISS's are 8 to 9% over."], "members": [{"member": "cell 1, site 130", "r²SCAN": -0.08, "HSE06": 0.5, "DD-PBE0": 0.94, "HISS": 0.69, "HSE06, relaxed": 0.59}, {"member": "cell 2, site 80", "r²SCAN": -0.06, "HSE06": 0.39, "DD-PBE0": 0.83, "HISS": 0.7, "HSE06, relaxed": 0.57}, {"member": "cell 3, site 149", "HSE06, relaxed": 0.32}, {"member": "cell 4, site 93", "HSE06, relaxed": 0.57}, {"member": "cell 5, site 100", "r²SCAN": -0.17, "HSE06": 0.39, "DD-PBE0": 0.83, "HISS": 0.7, "HSE06, relaxed": 0.49}, {"member": "cell 6, site 80", "r²SCAN": 0.12, "HSE06": 0.85, "DD-PBE0": 1.34, "HISS": 1.41, "HSE06, relaxed": 0.92}, {"member": "cell 7, site 144", "note": "Its defect led to a lower form of the cell.", "r²SCAN": -0.11, "HSE06": 0.45, "DD-PBE0": 0.91, "HISS": 0.87, "HSE06, relaxed": 0.6}], "agreement": {"margin": 0.05, "all methods": {"on_each_member's_sign": {"agree": 1, "disagree": 4}, "on_each_pair's_order": {"agree": 5, "disagree": 0, "too_close_to_tell": 5}}, "r²SCAN against HSE06, relaxed": {"on_each_member's_sign": {"agree": 1, "disagree": 4}, "on_each_pair's_order": {"agree": 7, "disagree": 0, "too_close_to_tell": 3}, "mean_difference": -0.694, "mean_absolute_difference_as_percent_of_the_mean_size": 109.5, "mean_absolute_difference_in_changes_between_members_as_percent_of_their_mean_size": 43.8}, "HSE06 against HSE06, relaxed": {"on_each_member's_sign": {"agree": 5, "disagree": 0}, "on_each_pair's_order": {"agree": 6, "disagree": 0, "too_close_to_tell": 4}, "mean_difference": -0.118, "mean_absolute_difference_as_percent_of_the_mean_size": 18.6, "mean_absolute_difference_in_changes_between_members_as_percent_of_their_mean_size": 31.5}, "DD-PBE0 against HSE06, relaxed": {"on_each_member's_sign": {"agree": 5, "disagree": 0}, "on_each_pair's_order": {"agree": 6, "disagree": 0, "too_close_to_tell": 4}, "mean_difference": 0.336, "mean_absolute_difference_as_percent_of_the_mean_size": 53.0, "mean_absolute_difference_in_changes_between_members_as_percent_of_their_mean_size": 40.4}, "HISS against HSE06, relaxed": {"on_each_member's_sign": {"agree": 5, "disagree": 0}, "on_each_pair's_order": {"agree": 5, "disagree": 0, "too_close_to_tell": 5}, "mean_difference": 0.24, "mean_absolute_difference_as_percent_of_the_mean_size": 37.9, "mean_absolute_difference_in_changes_between_members_as_percent_of_their_mean_size": 103.4}}}, {"quantity": "the correlation energy U, which is the second electron's level less the first's, in eV", "methods_and_checks": ["Plane-wave PAW DFT in our DFT code, in periodic amorphous cells of about 72 metal atoms that a learned potential quenched and r²SCAN relaxed. r²SCAN found the structures, and the hybrids are single points there. DD-PBE0 has 1/ε∞ of exact exchange, and HISS is a double range-separated hybrid. Each site is an O that was chosen for having the largest share of its cell's highest filled level in r²SCAN. \"HSE06, relaxed\" is no single point, but has each structure converged again in HSE06. At each charge DFT relaxed starting structures about the site. Where a first round of those gave a form of the wanted sort, with an even number of electrons, a learned potential proposed more. The lowest form of that sort was taken, which needn't be the lowest in the cell. Where hops were searched, it then settled, step by step, into any lower minimum that it reaches with its charge kept, either over less than 0.2 eV or, if that minimum is no hop away, by a way no higher than its lowest hop. The film wasn't annealed about it. No atom comes or goes, and charge 0 is the perfect film. At +2 two O are bonded, as a peroxide. The first starts lay within about 3.5 Å of the chosen O, and were followed wherever they relaxed to. At +1 one hole is trapped, within 4.2 Å of the chosen O, and may lie on other atoms. A single hole counts as trapped if two atoms have at least 0.45 of its spin in r²SCAN, by Hirshfeld's moments. r²SCAN tends to spread a hole, and to distort the film too little about it. It may find none where a hybrid would, and the hybrids' single points may bind one too weakly. That, or a missed form, would make the correlation energy U too low. So a hole was also relaxed in HSE06 directly, with the metals pushed back from one O near the defect, and the spin set there. It began from r²SCAN's lowest minimum, or from the form with no hole, and r²SCAN's starts may include its result. In \"HSE06, relaxed\", levels and comparisons between sites take the lower of the two forms, unless that hole went over 4.2 Å away. Where it's over 0.1 eV the lower, those comparisons leave out the other methods' values that involve this charge, as a film's means always do. They leave out those values in every method where HSE06's hole didn't stay at the defect, and r²SCAN's lies over 0.2 eV above one that spread or went elsewhere. A formation energy has the Fermi level at the same method's conduction edge and has Kumagai and Oba's correction for a charge's images. A level (q/q′) is the Fermi level at which those charges' lowest forms tie. Unless they say otherwise, levels are counted from the same method's conduction edge in the perfect cell, with its atoms at rest, so a positive one is in the band. The valence edge is that cell's highest filled level, and a level under it means that the holes would rather be in the band. Two charges' forms may lie at different places, and what is calculated from both then includes the energy of that move. A site that has no such form, as one that traps nothing, has no value. At 30 sites of ten such defects in three compositions, r²SCAN's search was repeated with up to twice the starts and other random shakes. Of their 55 forms, 51 kept their energy within 0.05 eV. The other four differed by 0.3 to 0.5 eV (20 to 35% of r²SCAN's mean gap), two each way, so a search can miss a lower form. In cells four times as large, relaxed again in r²SCAN at the lower cutoff and with no new search, 55 formation energies moved by 0.13 eV, and 39 levels by 0.12 (root mean squares; both about 9% of that gap). Those of charged added O, of two holes and of two trapped electrons moved by up to 0.5. One lone hole spread further there. At the same structures, 16 r²SCAN levels differed in VASP by 0.04 eV, and 47 formation energies by 0.08 (root mean squares; 3 and 6% of that gap). From each method's conduction edge, 27 two-electron levels of added O, and of N, F or Cl in an O's place, lay on average 0.60 eV higher in r²SCAN than in the RPA with G₀W₀'s edge, and 0.42 higher in HSE06 (20 and 14% of G₀W₀'s gap). DD-PBE0's and HISS's differed from the RPA's by 2 and 4% of it (root mean squares). No energy or level of this defect in an amorphous film was compared with a measurement, so those and their trends with composition are unchecked. We found no sound measured energy of a peroxide of In, Ga or Zn. In crystals, the enthalpies of making Li₂O₂, SrO₂ and BaO₂ from their metals' oxides and O₂ were compared with measured ones, at 298 K and with r²SCAN's harmonic modes. HSE06's were too high by 0.29 eV for each added O (a root mean square; 49% of their size), which misses our bar of 0.2 eV, DD-PBE0's by 49%, HISS's by 41% and r²SCAN's by 27%. HSE06's changes between metals were off by 17% of the measured changes, within our bar of 50%. In crystalline β-Ga₂O₃ a spin resonance is put down to a hole that traps itself on one O, though that is disputed. r²SCAN's search found none there, which is a miss. HSE06's direct relaxation was added after that, and so doesn't count, but traps one, with its level 0.14 eV (3% of the gap) over the valence edge. HSE06's gap of amorphous InGaZnO₄ is 21% under measured ones, and DD-PBE0's and HISS's are 8 to 9% over."], "members": [{"member": "cell 1, site 130", "r²SCAN": 0.12, "HSE06": -0.58, "DD-PBE0": -0.63, "HISS": -0.97, "HSE06, relaxed": -0.49}, {"member": "cell 2, site 80", "r²SCAN": 0.09, "HSE06": -0.85, "DD-PBE0": -0.92, "HISS": -1.2, "HSE06, relaxed": -0.61}, {"member": "cell 3, site 149", "note": "Its charges' forms lie 2.5 Å apart.", "HSE06, relaxed": -0.39}, {"member": "cell 4, site 93", "note": "Its charges' forms lie 5.3 Å apart.", "HSE06, relaxed": -1.21}, {"member": "cell 5, site 100", "note": "Its charges' forms lie 2.6 Å apart.", "r²SCAN": 0.19, "HSE06": -0.48, "DD-PBE0": -0.53, "HISS": -0.68, "HSE06, relaxed": -0.31}, {"member": "cell 6, site 80", "note": "Its charges' forms lie 2.7 Å apart.", "r²SCAN": -0.55, "HSE06": -0.88, "DD-PBE0": -0.86, "HISS": -0.79, "HSE06, relaxed": -0.81}, {"member": "cell 7, site 144", "note": "Its defect led to a lower form of the cell. Its charges' forms lie 4.4 Å apart.", "r²SCAN": -0.05, "HSE06": -0.65, "DD-PBE0": -0.66, "HISS": -0.5, "HSE06, relaxed": -0.44}], "agreement": {"margin": 0.05, "all methods": {"on_each_member's_sign": {"agree": 1, "disagree": 3, "too_close_to_tell": 1}, "on_each_pair's_order": {"agree": 4, "disagree": 5, "too_close_to_tell": 1}}, "r²SCAN against HSE06, relaxed": {"on_each_member's_sign": {"agree": 1, "disagree": 3, "too_close_to_tell": 1}, "on_each_pair's_order": {"agree": 7, "disagree": 1, "too_close_to_tell": 2}, "mean_difference": 0.492, "mean_absolute_difference_as_percent_of_the_mean_size": 92.5, "mean_absolute_difference_in_changes_between_members_as_percent_of_their_mean_size": 94.0}, "HSE06 against HSE06, relaxed": {"on_each_member's_sign": {"agree": 5, "disagree": 0}, "on_each_pair's_order": {"agree": 8, "disagree": 0, "too_close_to_tell": 2}, "mean_difference": -0.156, "mean_absolute_difference_as_percent_of_the_mean_size": 29.3, "mean_absolute_difference_in_changes_between_members_as_percent_of_their_mean_size": 39.3}, "DD-PBE0 against HSE06, relaxed": {"on_each_member's_sign": {"agree": 5, "disagree": 0}, "on_each_pair's_order": {"agree": 8, "disagree": 1, "too_close_to_tell": 1}, "mean_difference": -0.188, "mean_absolute_difference_as_percent_of_the_mean_size": 35.3, "mean_absolute_difference_in_changes_between_members_as_percent_of_their_mean_size": 51.3}, "HISS against HSE06, relaxed": {"on_each_member's_sign": {"agree": 5, "disagree": 0}, "on_each_pair's_order": {"agree": 6, "disagree": 3, "too_close_to_tell": 1}, "mean_difference": -0.296, "mean_absolute_difference_as_percent_of_the_mean_size": 57.1, "mean_absolute_difference_in_changes_between_members_as_percent_of_their_mean_size": 140.2}}}, {"quantity": "the formation energy at charge +2, in eV", "methods_and_checks": ["Plane-wave PAW DFT in our DFT code, in periodic amorphous cells of about 72 metal atoms that a learned potential quenched and r²SCAN relaxed. r²SCAN found the structures, and the hybrids are single points there. DD-PBE0 has 1/ε∞ of exact exchange, and HISS is a double range-separated hybrid. Each site is an O that was chosen for having the largest share of its cell's highest filled level in r²SCAN. \"HSE06, relaxed\" is no single point, but has each structure converged again in HSE06. At each charge DFT relaxed starting structures about the site. Where a first round of those gave a form of the wanted sort, with an even number of electrons, a learned potential proposed more. The lowest form of that sort was taken, which needn't be the lowest in the cell. Where hops were searched, it then settled, step by step, into any lower minimum that it reaches with its charge kept, either over less than 0.2 eV or, if that minimum is no hop away, by a way no higher than its lowest hop. The film wasn't annealed about it. No atom comes or goes, and charge 0 is the perfect film. At +2 two O are bonded, as a peroxide. The first starts lay within about 3.5 Å of the chosen O, and were followed wherever they relaxed to. At +1 one hole is trapped, within 4.2 Å of the chosen O, and may lie on other atoms. A single hole counts as trapped if two atoms have at least 0.45 of its spin in r²SCAN, by Hirshfeld's moments. r²SCAN tends to spread a hole, and to distort the film too little about it. It may find none where a hybrid would, and the hybrids' single points may bind one too weakly. That, or a missed form, would make the correlation energy U too low. So a hole was also relaxed in HSE06 directly, with the metals pushed back from one O near the defect, and the spin set there. It began from r²SCAN's lowest minimum, or from the form with no hole, and r²SCAN's starts may include its result. In \"HSE06, relaxed\", levels and comparisons between sites take the lower of the two forms, unless that hole went over 4.2 Å away. Where it's over 0.1 eV the lower, those comparisons leave out the other methods' values that involve this charge, as a film's means always do. They leave out those values in every method where HSE06's hole didn't stay at the defect, and r²SCAN's lies over 0.2 eV above one that spread or went elsewhere. A formation energy has the Fermi level at the same method's conduction edge and has Kumagai and Oba's correction for a charge's images. A level (q/q′) is the Fermi level at which those charges' lowest forms tie. Unless they say otherwise, levels are counted from the same method's conduction edge in the perfect cell, with its atoms at rest, so a positive one is in the band. The valence edge is that cell's highest filled level, and a level under it means that the holes would rather be in the band. Two charges' forms may lie at different places, and what is calculated from both then includes the energy of that move. A site that has no such form, as one that traps nothing, has no value. At 30 sites of ten such defects in three compositions, r²SCAN's search was repeated with up to twice the starts and other random shakes. Of their 55 forms, 51 kept their energy within 0.05 eV. The other four differed by 0.3 to 0.5 eV (20 to 35% of r²SCAN's mean gap), two each way, so a search can miss a lower form. In cells four times as large, relaxed again in r²SCAN at the lower cutoff and with no new search, 55 formation energies moved by 0.13 eV, and 39 levels by 0.12 (root mean squares; both about 9% of that gap). Those of charged added O, of two holes and of two trapped electrons moved by up to 0.5. One lone hole spread further there. At the same structures, 16 r²SCAN levels differed in VASP by 0.04 eV, and 47 formation energies by 0.08 (root mean squares; 3 and 6% of that gap). From each method's conduction edge, 27 two-electron levels of added O, and of N, F or Cl in an O's place, lay on average 0.60 eV higher in r²SCAN than in the RPA with G₀W₀'s edge, and 0.42 higher in HSE06 (20 and 14% of G₀W₀'s gap). DD-PBE0's and HISS's differed from the RPA's by 2 and 4% of it (root mean squares). No energy or level of this defect in an amorphous film was compared with a measurement, so those and their trends with composition are unchecked. We found no sound measured energy of a peroxide of In, Ga or Zn. In crystals, the enthalpies of making Li₂O₂, SrO₂ and BaO₂ from their metals' oxides and O₂ were compared with measured ones, at 298 K and with r²SCAN's harmonic modes. HSE06's were too high by 0.29 eV for each added O (a root mean square; 49% of their size), which misses our bar of 0.2 eV, DD-PBE0's by 49%, HISS's by 41% and r²SCAN's by 27%. HSE06's changes between metals were off by 17% of the measured changes, within our bar of 50%. In crystalline β-Ga₂O₃ a spin resonance is put down to a hole that traps itself on one O, though that is disputed. r²SCAN's search found none there, which is a miss. HSE06's direct relaxation was added after that, and so doesn't count, but traps one, with its level 0.14 eV (3% of the gap) over the valence edge. HSE06's gap of amorphous InGaZnO₄ is 21% under measured ones, and DD-PBE0's and HISS's are 8 to 9% over."], "members": [{"member": "cell 1, site 130", "r²SCAN": 2.84, "HSE06": 3.22, "DD-PBE0": 3.97, "HISS": 4.23, "HSE06, relaxed": 3.23}, {"member": "cell 2, site 80", "r²SCAN": 2.51, "HSE06": 2.88, "DD-PBE0": 3.61, "HISS": 3.7, "HSE06, relaxed": 2.92}, {"member": "cell 3, site 149", "r²SCAN": 3.36, "HSE06": 3.65, "DD-PBE0": 4.37, "HISS": 4.49, "HSE06, relaxed": 3.68}, {"member": "cell 4, site 93", "r²SCAN": 2.11, "HSE06": 2.44, "DD-PBE0": 3.17, "HISS": 3.35, "HSE06, relaxed": 2.51}, {"member": "cell 5, site 100", "r²SCAN": 2.84, "HSE06": 3.27, "DD-PBE0": 4.01, "HISS": 4.26, "HSE06, relaxed": 3.32}, {"member": "cell 6, site 80", "r²SCAN": 1.8, "HSE06": 2.18, "DD-PBE0": 2.91, "HISS": 3.03, "HSE06, relaxed": 2.24}, {"member": "cell 7, site 144", "note": "Its defect led to a lower form of the cell.", "r²SCAN": 2.73, "HSE06": 3.22, "DD-PBE0": 3.98, "HISS": 4.4, "HSE06, relaxed": 3.28}], "agreement": {"margin": 0.05, "all methods": {"on_each_member's_sign": {"agree": 7, "disagree": 0}, "on_each_pair's_order": {"agree": 18, "disagree": 2, "too_close_to_tell": 1}}, "HSE06 against r²SCAN": {"on_each_member's_sign": {"agree": 7, "disagree": 0}, "on_each_pair's_order": {"agree": 18, "disagree": 0, "too_close_to_tell": 3}, "mean_difference": 0.381, "mean_absolute_difference_as_percent_of_the_mean_size": 14.7, "mean_absolute_difference_in_changes_between_members_as_percent_of_their_mean_size": 12.5}, "DD-PBE0 against r²SCAN": {"on_each_member's_sign": {"agree": 7, "disagree": 0}, "on_each_pair's_order": {"agree": 18, "disagree": 0, "too_close_to_tell": 3}, "mean_difference": 1.12, "mean_absolute_difference_as_percent_of_the_mean_size": 43.0, "mean_absolute_difference_in_changes_between_members_as_percent_of_their_mean_size": 15.0}, "HISS against r²SCAN": {"on_each_member's_sign": {"agree": 7, "disagree": 0}, "on_each_pair's_order": {"agree": 18, "disagree": 2, "too_close_to_tell": 1}, "mean_difference": 1.32, "mean_absolute_difference_as_percent_of_the_mean_size": 51.0, "mean_absolute_difference_in_changes_between_members_as_percent_of_their_mean_size": 34.6}, "HSE06, relaxed against r²SCAN": {"on_each_member's_sign": {"agree": 7, "disagree": 0}, "on_each_pair's_order": {"agree": 18, "disagree": 0, "too_close_to_tell": 3}, "mean_difference": 0.427, "mean_absolute_difference_as_percent_of_the_mean_size": 16.4, "mean_absolute_difference_in_changes_between_members_as_percent_of_their_mean_size": 14.1}}}, {"quantity": "the formation energy at charge +1, in eV", "methods_and_checks": ["Plane-wave PAW DFT in our DFT code, in periodic amorphous cells of about 72 metal atoms that a learned potential quenched and r²SCAN relaxed. r²SCAN found the structures, and the hybrids are single points there. DD-PBE0 has 1/ε∞ of exact exchange, and HISS is a double range-separated hybrid. Each site is an O that was chosen for having the largest share of its cell's highest filled level in r²SCAN. \"HSE06, relaxed\" is no single point, but has each structure converged again in HSE06. At each charge DFT relaxed starting structures about the site. Where a first round of those gave a form of the wanted sort, with an even number of electrons, a learned potential proposed more. The lowest form of that sort was taken, which needn't be the lowest in the cell. Where hops were searched, it then settled, step by step, into any lower minimum that it reaches with its charge kept, either over less than 0.2 eV or, if that minimum is no hop away, by a way no higher than its lowest hop. The film wasn't annealed about it. No atom comes or goes, and charge 0 is the perfect film. At +2 two O are bonded, as a peroxide. The first starts lay within about 3.5 Å of the chosen O, and were followed wherever they relaxed to. At +1 one hole is trapped, within 4.2 Å of the chosen O, and may lie on other atoms. A single hole counts as trapped if two atoms have at least 0.45 of its spin in r²SCAN, by Hirshfeld's moments. r²SCAN tends to spread a hole, and to distort the film too little about it. It may find none where a hybrid would, and the hybrids' single points may bind one too weakly. That, or a missed form, would make the correlation energy U too low. So a hole was also relaxed in HSE06 directly, with the metals pushed back from one O near the defect, and the spin set there. It began from r²SCAN's lowest minimum, or from the form with no hole, and r²SCAN's starts may include its result. In \"HSE06, relaxed\", levels and comparisons between sites take the lower of the two forms, unless that hole went over 4.2 Å away. Where it's over 0.1 eV the lower, those comparisons leave out the other methods' values that involve this charge, as a film's means always do. They leave out those values in every method where HSE06's hole didn't stay at the defect, and r²SCAN's lies over 0.2 eV above one that spread or went elsewhere. A formation energy has the Fermi level at the same method's conduction edge and has Kumagai and Oba's correction for a charge's images. A level (q/q′) is the Fermi level at which those charges' lowest forms tie. Unless they say otherwise, levels are counted from the same method's conduction edge in the perfect cell, with its atoms at rest, so a positive one is in the band. The valence edge is that cell's highest filled level, and a level under it means that the holes would rather be in the band. Two charges' forms may lie at different places, and what is calculated from both then includes the energy of that move. A site that has no such form, as one that traps nothing, has no value. At 30 sites of ten such defects in three compositions, r²SCAN's search was repeated with up to twice the starts and other random shakes. Of their 55 forms, 51 kept their energy within 0.05 eV. The other four differed by 0.3 to 0.5 eV (20 to 35% of r²SCAN's mean gap), two each way, so a search can miss a lower form. In cells four times as large, relaxed again in r²SCAN at the lower cutoff and with no new search, 55 formation energies moved by 0.13 eV, and 39 levels by 0.12 (root mean squares; both about 9% of that gap). Those of charged added O, of two holes and of two trapped electrons moved by up to 0.5. One lone hole spread further there. At the same structures, 16 r²SCAN levels differed in VASP by 0.04 eV, and 47 formation energies by 0.08 (root mean squares; 3 and 6% of that gap). From each method's conduction edge, 27 two-electron levels of added O, and of N, F or Cl in an O's place, lay on average 0.60 eV higher in r²SCAN than in the RPA with G₀W₀'s edge, and 0.42 higher in HSE06 (20 and 14% of G₀W₀'s gap). DD-PBE0's and HISS's differed from the RPA's by 2 and 4% of it (root mean squares). No energy or level of this defect in an amorphous film was compared with a measurement, so those and their trends with composition are unchecked. We found no sound measured energy of a peroxide of In, Ga or Zn. In crystals, the enthalpies of making Li₂O₂, SrO₂ and BaO₂ from their metals' oxides and O₂ were compared with measured ones, at 298 K and with r²SCAN's harmonic modes. HSE06's were too high by 0.29 eV for each added O (a root mean square; 49% of their size), which misses our bar of 0.2 eV, DD-PBE0's by 49%, HISS's by 41% and r²SCAN's by 27%. HSE06's changes between metals were off by 17% of the measured changes, within our bar of 50%. In crystalline β-Ga₂O₃ a spin resonance is put down to a hole that traps itself on one O, though that is disputed. r²SCAN's search found none there, which is a miss. HSE06's direct relaxation was added after that, and so doesn't count, but traps one, with its level 0.14 eV (3% of the gap) over the valence edge. HSE06's gap of amorphous InGaZnO₄ is 21% under measured ones, and DD-PBE0's and HISS's are 8 to 9% over."], "members": [{"member": "cell 1, site 130", "r²SCAN": 1.36, "HSE06": 1.9, "DD-PBE0": 2.3, "HISS": 2.6, "HSE06, relaxed": 1.86}, {"member": "cell 2, site 80", "r²SCAN": 1.21, "HSE06": 1.87, "DD-PBE0": 2.26, "HISS": 2.45, "HSE06, relaxed": 1.77}, {"member": "cell 3, site 149", "HSE06, relaxed": 2.04}, {"member": "cell 4, site 93", "HSE06, relaxed": 1.86}, {"member": "cell 5, site 100", "r²SCAN": 1.32, "HSE06": 1.87, "DD-PBE0": 2.27, "HISS": 2.47, "HSE06, relaxed": 1.81}, {"member": "cell 6, site 80", "r²SCAN": 1.18, "HSE06": 1.53, "DD-PBE0": 1.89, "HISS": 1.91, "HSE06, relaxed": 1.53}, {"member": "cell 7, site 144", "note": "Its defect led to a lower form of the cell.", "r²SCAN": 1.39, "HSE06": 1.93, "DD-PBE0": 2.32, "HISS": 2.45, "HSE06, relaxed": 1.86}], "agreement": {"margin": 0.05, "all methods": {"on_each_member's_sign": {"agree": 5, "disagree": 0}, "on_each_pair's_order": {"agree": 3, "disagree": 0, "too_close_to_tell": 7}}, "r²SCAN against HSE06, relaxed": {"on_each_member's_sign": {"agree": 5, "disagree": 0}, "on_each_pair's_order": {"agree": 5, "disagree": 0, "too_close_to_tell": 5}, "mean_difference": -0.474, "mean_absolute_difference_as_percent_of_the_mean_size": 26.8, "mean_absolute_difference_in_changes_between_members_as_percent_of_their_mean_size": 60.0}, "HSE06 against HSE06, relaxed": {"on_each_member's_sign": {"agree": 5, "disagree": 0}, "on_each_pair's_order": {"agree": 5, "disagree": 0, "too_close_to_tell": 5}, "mean_difference": 0.054, "mean_absolute_difference_as_percent_of_the_mean_size": 3.1, "mean_absolute_difference_in_changes_between_members_as_percent_of_their_mean_size": 30.7}, "DD-PBE0 against HSE06, relaxed": {"on_each_member's_sign": {"agree": 5, "disagree": 0}, "on_each_pair's_order": {"agree": 5, "disagree": 0, "too_close_to_tell": 5}, "mean_difference": 0.442, "mean_absolute_difference_as_percent_of_the_mean_size": 25.0, "mean_absolute_difference_in_changes_between_members_as_percent_of_their_mean_size": 37.3}, "HISS against HSE06, relaxed": {"on_each_member's_sign": {"agree": 5, "disagree": 0}, "on_each_pair's_order": {"agree": 5, "disagree": 0, "too_close_to_tell": 5}, "mean_difference": 0.61, "mean_absolute_difference_as_percent_of_the_mean_size": 34.5, "mean_absolute_difference_in_changes_between_members_as_percent_of_their_mean_size": 108.0}}}]}